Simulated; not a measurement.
{"formula": "CaAu2Al4", "space_group": "Pnma", "property": "orbital make-up of the electronic states", "method": {"name": "r²SCAN, with Löwdin's projections of the states", "program": "our DFT code", "known_error": "In our tests on 61 crystals, our DFT code and VASP agreed within 0.05 eV on a centre and 1 point on a share nine times in ten, but another choice of orbitals often changes a share by 10 to 60% of itself, and typically moves a centre by 0.1 eV, or by 0.3 for an early metal's d and 0.7 for a metal's p."}, "notes": ["Our DFT code projects the states on free atoms' orbitals, made orthogonal by Löwdin's method, and our own script averages over energy, so counts and shares are approximate.", "A shell's centre is the mean energy of the middle 80% of its filled states, over all its element's atoms, and its marks are the means around their 10% and 90% points. Its count includes its share of the bonds, so a formally empty shell has one too.", "Energies are from the Fermi level, and states are counted down to −12 eV, or −17 for Al 3p. A shell may have gaps between its marks, so its centre is a mean and needn't be a level. Weight in a distant band can pull a mark far out, and the centre too.", "Densities of states are of both spins, and are converged to about 5%, except beside narrow peaks and in dips. Those at the Fermi level are averaged over about 0.1 eV, so beside a steep edge they take in its tail.", "The rest of the states lies in shells that aren't named, such as most elements' outer s, or in no orbital, as between the atoms. Most metals' empty p shells aren't projected on, so their neighbours' counts and shares take in part of that weight.", "The empty d shell of Ca is projected on for the shares, and not for the counts.", "The d shell of Ca is wide enough to take in part of the neighbours' states, so its weight at the Fermi level can be too high.", "These states are calculated without spin–orbit coupling, which would split Au 5d."], "values": {"filled_shells": {"Au 5d": {"electrons_per_atom": 9.5, "centre_eV": -5.94, "lower_mark_eV": -6.9, "upper_mark_eV": -4.7}, "Al 3p": {"electrons_per_atom": 2.4, "centre_eV": -3.38, "lower_mark_eV": -7.6, "upper_mark_eV": -0.6}}, "states_at_the_fermi_level_per_eV_per_atom": 0.27, "mean_states_per_eV_per_atom_in_ranges_from_the_fermi_level": {"−1.5 to 0 eV": 0.39, "−0.3 to 0 eV": 0.32, "0 to 0.3 eV": 0.26, "0 to 1.5 eV": 0.18}, "shares_at_the_fermi_level_percent": {"Al 3p": 58, "Ca 3d": 16, "Au 5d": 6, "the rest": 21}, "states_at_the_fermi_level_per_eV_per_atom_of_its_element": {"Ca 3d": 0.3, "Au 5d": 0.055, "Al 3p": 0.28}}, "structure": {"cell": {"a": 17.084, "b": 4.308, "c": 7.028}, "sites": [["Ca", "4c", 0.1426, 0.25, 0.0294], ["Au", "4c", 0.215, 0.25, 0.5464], ["Au", "4c", 0.4629, 0.25, 0.7507], ["Al", "4c", 0.0634, 0.25, 0.4701], ["Al", "4c", 0.3104, 0.25, 0.2443], ["Al", "4c", 0.3142, 0.25, 0.8456], ["Al", "4c", 0.4648, 0.25, 0.3663]], "relaxed_in": "r²SCAN", "starting_structure": "a calculated one from the Alexandria database"}, "ground_state": {"method": "r²SCAN", "program": "our DFT code", "energy_above_hull_meV_per_atom": 22, "magnetic_order": "none"}, "notes_on_the_results": {"notes": ["Within 1.5 eV of the Fermi level the density of states, per eV and atom and averaged over about 0.1 eV, is highest (0.44) at −1.45 eV. Within 1.5 eV of the Fermi level it is lowest (0.086) at +1.45 eV."]}, "run_times": {"this_property": ["Our DFT code, r²SCAN single point with density of states, 2 runs (28 atoms, 120 k-points, 600-point k-mesh for the density of states): 82 s to 1.7 min each on 16 vCPUs (AMD EPYC).", "Of these, the runs added for the analysis of the shells (methods run: r²SCAN) used 27 vCPU-minutes.", "Of these, the runs added for the analysis of the Fermi level (methods run: r²SCAN) used 22 vCPU-minutes.", "A calculation may also rest on runs that weren't added for it."]}}